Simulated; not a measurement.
{"formula": "Tl(NH3)2Br", "space_group": "C2/c", "property": "relaxed structure and formation energy", "method": {"name": "r²SCAN+rVV10", "program": "our DFT code", "known_error": "On molecular and organic crystals with hydrogen in our tests, none with a Hubbard U, it put 14 formation energies 0.1 eV per atom below their measured enthalpies, and made volumes 5% too small, on average. Its competing phases and elements may have used any of our builds. Put on one zero, their energies agreed within 0.13 meV per atom in nine of ten, but about one magnetic run in fifty ended in another state."}, "notes": ["The values with spin–orbit coupling rest on a further run, with no atom moved. All the others leave it out. In our tests on six compounds, our DFT code and VASP differed by 0.01 eV per atom on average in the coupling's effect on the formation energy.", "The hull is built from a list of measured and predicted phases of these elements, in the same method. Most of those were relaxed by a learned potential and then loosely by DFT, which in a few left the potential's cell as it was.", "Without spin–orbit coupling, which lowers free atoms of Tl, Pb, Bi and Po, the cohesive energy is too high.", "The formation energy leaves out zero-point energy, which matters with so much hydrogen, and in our tests those of compounds rich in N–H bonds lay 0.06 to 0.19 eV per atom below their measured enthalpies.", "A label such as H1 counts that element's sites, in the structure's order.", "The formation energy is relative to hcp Tl, N₂ molecules, H₂ molecules and solid Br₂.", "Our list of phases has no other structure of this formula, so none was compared.", "Without spin–orbit coupling, the gap in r²SCAN+rVV10 of a halide of Tl or Pb is typically about 10% too narrow.", "With spin–orbit coupling a gap in r²SCAN+rVV10 is usually too narrow, so it needn't be nearer the real one than the gap without."], "structure": {"cell": {"a": 9.879, "b": 9.088, "c": 6.069, "beta": 80.72}, "sites": [["Tl", "4e", 0, 0.1577, 0.25], ["N", "8f", 0.1787, 0.3701, 0.1913], ["H", "8f", 0.1312, 0.466, 0.2455], ["H", "8f", 0.2112, 0.3811, 0.0248], ["H", "8f", 0.2373, 0.1457, 0.7339], ["Br", "4e", 0, 0.7132, 0.25]], "relaxed_in": "r²SCAN+rVV10", "before_relaxation": {"source": "a calculated one from the Alexandria database", "space_group": "C2/c", "cell": {"a": 10.124, "b": 9.359, "c": 6.766, "beta": 91.84}, "sites": [["Tl", "4e", 0, 0.1861, 0.25], ["N", "8f", 0.1694, 0.3959, 0.1779], ["H", "8f", 0.1389, 0.4975, 0.2105], ["H", "8f", 0.1652, 0.386, 0.0272], ["H", "8f", 0.2344, 0.1189, 0.7742], ["Br", "4e", 0, 0.7451, 0.25]]}}, "values": {"formation_energy_eV_per_atom": -0.47, "energy_above_hull_meV_per_atom": 12, "cohesive_energy_eV_per_atom": 3.21, "band_gap_eV": 3.83, "gap_is_direct": false, "least_direct_gap_eV": 3.87, "density_g_per_cm3": 3.93, "volume_Å3_per_atom": 13.44, "magnetic_order": "none", "formation_energy_with_spin_orbit_eV_per_atom": -0.456, "band_gap_with_spin_orbit_eV": 3.67, "least_direct_gap_with_spin_orbit_eV": 3.71, "dimensions_of_bonding": 1, "is_polar": false, "nearest_neighbours_Å": {"N–H": 1.01, "H–Br": 2.59, "Tl–N": 2.6}, "neighbours": {"Tl": "2 N at 2.60 Å (84° apart) and 2 Br at 3.25 Å [TlN₂Br₂, all to one side, with angles of 73, 76, 84 and 138°]", "N": "3 H (1 at 1.01 and 2 at 1.02 Å) and 1 Tl at 2.60 Å", "H1": "1 N at 1.02 Å, facing 1 Br at 2.59 Å (N–H···Br 162°)", "H2": "1 N at 1.01 Å, facing 1 N at 2.77 Å (N–H···N 115°, beyond van der Waals contact)", "H3": "1 N at 1.02 Å, facing 1 Br at 2.66 Å (N–H···Br 146°)", "Br": "4 H (2 at 2.59 and 2 at 2.66 Å) (bonded to other atoms) and 2 Tl at 3.25 Å (Tl–Br–Tl 138°)"}, "lowest_mixture_of_other_formulas": [{"formula": "NH3", "space_group": "P2_13", "share_of_atoms": 0.8, "formation_energy_eV_per_atom": -0.365, "structure_is_from": "the Materials Project"}, {"formula": "TlBr", "space_group": "Pm-3m", "share_of_atoms": 0.2, "formation_energy_eV_per_atom": -0.954, "structure_is_from": "the Materials Project"}], "energy_above_that_mixture_meV_per_atom": 12}, "notes_on_the_results": {"notes": ["DFT reaches this structure both by itself and after a learned potential has taken the relaxation's first steps. No distortion of lower symmetry was looked for, except any that an order of spins or orbitals brings, so the crystal may be unstable against one.", "Through its 2 N and 2 Br, Tl shares corners with 2 Tl (Tl–Br–Tl 138°).", "The strongest bonds, judged by their lengths, form chains, and the shortest contact between those is H–H at 2.42 Å. Between atoms other than H it is N–N at 3.33 Å.", "No moments survive from a start with parallel spins.", "The band gap is indirect, from a point near k = (0.02, 0.52, −0.02) to a point near k = (0.49, 0.52, 0.21). The least direct gap lies at a point near k = (0.5, 0.49, 0.19). Here k is in the reciprocal axes of the conventional cell."]}, "run_times": {"relaxation_and_ground_state": ["The learned potential PET-MAD, first guess at the structure, which DFT may not use (20 atoms): 16 s on 4 vCPUs (AMD EPYC).", "Our DFT code, r²SCAN+rVV10 single point, 2 runs (20 atoms, spin-polarised): 8 s (30 k-points) and 9 s (32 k-points) on 16 vCPUs (Intel Xeon).", "Our DFT code, r²SCAN+rVV10 single point (20 atoms, 24 k-points): 7 s on 4 vCPUs (Intel Xeon).", "Our DFT code, r²SCAN+rVV10 relaxation, 4 runs (20 atoms): from 8 s (24 k-points, 4 steps) to 32 s (147 k-points, 2 steps) on 16 vCPUs (Intel Xeon), summing to 67 s.", "Our DFT code, r²SCAN+rVV10 single point with band energies, 3 runs (20 atoms, 36 k-points): from 5 s (bands at 31 k-points) to 10 s (bands at 85 k-points) on 16 vCPUs (Intel Xeon), summing to 21 s.", "Our DFT code, r²SCAN+rVV10+SOC single point with band energies, 2 runs (20 atoms, 24 k-points): 4 s (bands at 12 k-points) and 9 s (with a search for the band edges over many further k-points) on 16 vCPUs.", "Together these used 33 vCPU-minutes."]}}